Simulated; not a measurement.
{"formula": "Y5Ir2", "space_group": "C2/c", "property": "surface energy and work function", "of": {"face": "(0 0 1)", "termination": "half a plane of Y, with Y at 0.51 Å and YIr at 1.23 Å beneath it as cut"}, "method": {"name": "r²SCAN on a slab", "program": "dft"}, "notes": ["The cut leaves half of one plane on each side, and a face that ends in a whole plane can have very different values.", "The cut breaks 15.5 Y–Y (3.43 to 3.61 Å) and 11.6 Y–Ir (2.74 to 2.98 Å) bonds per nm², for the two new faces together.", "The slab is bare and stoichiometric. A learned potential (PET-OMat) chose its cut and starting positions, from which r²SCAN relaxed it.", "The values leave out spin–orbit coupling."], "caution": "Some of these results are doubtful; see the notes after them.", "structure": {"cell": {"a": 15.762, "b": 6.543, "c": 7.217, "beta": 96.72}, "sites": [["Y", "4e", 0, 0.0694, 0.25], ["Y", "8f", 0.092, 0.3832, 0.9158], ["Y", "8f", 0.2192, 0.0652, 0.3204], ["Ir", "8f", 0.1094, 0.2179, 0.5738]], "relaxed_in": "r²SCAN", "starting_structure": "a calculated one from the Materials Project", "slab": {"atoms": 56, "thickness_A": 14.3, "surface_cell": {"a": 6.54, "b": 15.76, "gamma": 90.0}}}, "values": {"surface_energy_J_per_m2": null, "work_function_eV": null}, "ground_state": {"method": "r²SCAN", "program": "dft", "energy_above_hull_meV_per_atom": 0, "magnetic_order": "none"}, "notes_on_the_results": {"notes": ["More than 3.5 Å below the face, neighbouring atoms move 0.5 Å against each other as the slab relaxes, so it may no longer be a piece of this crystal. So its figures are unreliable, and none is given as a value."], "on_the_method": {"known_error": "None applies, since it gives no value."}}, "run_times": {"this_property": ["The learned potential PET-OMat, first guess at the structure, which DFT may not use (14 atoms): 10 s on 4 vCPUs (Intel Xeon).", "The learned potential PET-OMat, screening and relaxations of candidate slabs, 3 runs (at most 112 atoms): from 51 s (1 face) to 4.6 min (15 faces) on 16 vCPUs (AMD EPYC), summing to 6.5 min.", "r²SCAN relaxation in a fixed cell, 4 runs (cell with vacuum): from 52 s (28 atoms, 30 k-points, 5 steps) to 6.3 min (56 atoms, 18 k-points, 13 steps) on 16 vCPUs (AMD EPYC), summing to 9.4 min.", "r²SCAN single point, 8 runs: from 36 s (14 atoms, 648 k-points) to 2.5 min (56 atoms, 36 k-points, cell with vacuum) on 16 vCPUs (AMD EPYC), summing to 9.9 min.", "Together these used 6.9 vCPU-hours.", "These runs were for 4 cuts of its faces together."]}}